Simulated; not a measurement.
{"formula": "YInGa2S6", "space_group": "C2/c", "property": "Bader charges", "method": {"name": "r²SCAN, with Bader's analysis of the density", "program": "our DFT code", "known_error": "In our tests on over 100 crystals, our DFT code's and VASP's mean charges of an element differed by 0.01 e in the median, and by about 0.3 e at most, in perchlorates, where our DFT code's match a calculation with all the electrons."}, "notes": ["Sites are numbered by element in the order of the structure's list, and are given only where an element's atoms differ by 0.05 e or more.", "A Bader charge is not an oxidation state: in a salt it's usually smaller, and in an alloy it also counts how the atoms share the space.", "Our own script averages the atoms' charges, and gives any maximum of the density on a bond between two like atoms of a non-metal or metalloid to those atoms.", "The remaining notes are on the crystal's structure and ground state.", "The gap in r²SCAN is typically 20 to 30% too narrow, by our tests."], "structure": {"cell": {"a": 12.234, "b": 11.621, "c": 6.551, "beta": 101.7}, "sites": [["Y", "4e", 0, 0.0978, 0.25], ["In", "4e", 0, 0.7166, 0.25], ["Ga", "8f", 0.1886, 0.4145, 0.2881], ["S", "8f", 0.1185, 0.0926, 0.6478], ["S", "8f", 0.1269, 0.2552, 0.1042], ["S", "8f", 0.1387, 0.4206, 0.608]], "relaxed_in": "r²SCAN", "starting_structure": "a calculated one from the Alexandria database"}, "values": {"mean_charges_e": {"Y": 2.07, "In": 1.48, "Ga": 1.36, "S": -1.05}, "charges_of_unlike_sites_e": {"S1": -1.17, "S2": -1.01, "S3": -0.96}, "mean_basin_volumes_Å3": {"Y": 14.5, "In": 15.6, "Ga": 12.7, "S": 28.8}}, "ground_state": {"method": "r²SCAN", "program": "our DFT code", "energy_above_hull_meV_per_atom": 51, "magnetic_order": "none"}, "run_times": {"this_property": ["Our DFT code, r²SCAN single point with Bader charges (20 atoms, 90 k-points): 14 s on 16 vCPUs (AMD EPYC)."]}}